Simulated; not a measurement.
{"formula": "HgNiO", "space_group": "Cmmm", "property": "band gap", "method": {"name": "HSE06, without phonons or spin–orbit coupling", "program": "dft", "known_error": "In our tests HSE06 left no gap in two magnets that are measured to have one of about 1 eV or more."}, "notes": ["The calculation keeps the crystal's symmetry, so it could miss a gap that needs orbitals or charges to order, or atoms to pair.", "The remaining notes are on the crystal's structure and ground state.", "Without a U, r²SCAN can turn an insulating oxide or halide with moments into a metal.", "r²SCAN can give a metal moments that are too large, or that the real one lacks, and can choose the wrong order."], "caution": "The crystal's structure or ground state is in some doubt; see the notes after the results.", "structure": {"cell": {"a": 3.796, "b": 4.076, "c": 5.905}, "sites": [["Hg", "2a", 0, 0, 0], ["Ni", "2d", 0, 0, 0.5], ["O", "2c", 0.5, 0, 0.5]], "relaxed_in": "r²SCAN", "starting_structure": "a calculated one from the Alexandria database"}, "values": {"band_gap_eV": 0.0}, "ground_state": {"method": "r²SCAN", "program": "dft", "energy_above_hull_meV_per_atom": 307, "band_gap_eV": 0.0, "band_gap_with_spin_orbit_eV": 0.0, "magnetic_order": "ferromagnetic", "kind_of_order_is_decided_in_this_method": false}, "notes_on_the_results": {"notes": ["Neither spin has a gap at the Fermi level in HSE06.", "The remaining notes are on the crystal's structure and ground state.", "The crystal's relaxation began in space group C2/m with 3 atoms in the primitive cell, and ended within 0.03 Å of the higher symmetry of space group Cmmm.", "The magnetic order is undecided, since the lowest states are too close to rank with confidence."]}, "run_times": {"this_property": ["HSE06 single point with band energies, 2 runs (3 atoms, 400 k-points, bands at 6 k-points, spin-polarised): 27 to 33 s each on 16 vCPUs (Intel Xeon).", "PBEsol+U single point, 2 runs (3 atoms, 64 k-points, spin-polarised): 7 to 8 s each on 4 vCPUs (Intel Xeon).", "PBEsol+U search for the lowest filling of the orbitals (3 atoms, 64 k-points, spin-polarised, light settings): 50 s on 4 vCPUs (Intel Xeon).", "Together these used 20 vCPU-minutes."]}}